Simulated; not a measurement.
{"formula": "RaSr2CoO5", "space_group": "I4/mcm", "property": "electric field gradients and quadrupole couplings", "method": {"name": "r²SCAN+U (U = 2.3 eV on Co)", "program": "dft", "known_error": "In our tests on 74 crystals, none a known magnet or with a U, 83 quadrupole couplings lay typically 10% from the measured ones, but small ones can be far off, and in four salts with nearly degenerate d orbitals Fe's Mössbauer splittings were mostly 1.6 to 3 times too large."}, "notes": ["The gradients are for atoms at rest. Vzz is the tensor's principal value of largest size. A coupling is the size of eQVzz/h, for the isotope's tabulated quadrupole moment Q (Stone, IAEA, INDC(NDS)-0833, 2021). A site's number counts its element's sites in the structure's order.", "We haven't compared a gradient at Ra with measurement, so the known error doesn't cover it.", "The gradients are those of the magnetic state, whose order, uneven filling of the orbitals or slight distortion can give a site a gradient or an asymmetry that the structure's symmetry forbids. Where it makes a site's atoms differ, the largest is given. An NQR line leaves out the hyperfine field of that order, which would split it.", "The values leave out spin–orbit coupling.", "The remaining notes are on the crystal's structure and ground state.", "Nearly all the compounds of Ra from which the hull is built are copies of like elements' compounds, so a missing competing phase is likelier than usual.", "In our tests on oxides, the gap in r²SCAN with a U missed measured ones by 0.5 eV on average, and was about as often too wide as too narrow.", "r²SCAN+U can choose the wrong magnetic order, or give one to a crystal that really has none."], "caution": "The crystal's structure or ground state is in some doubt; see the notes after the results.", "values": {"sites": {"Ra": {"Vzz_1e21_V_per_m2": -23.7, "asymmetry": 0.0}, "Sr": {"Vzz_1e21_V_per_m2": -7.16, "asymmetry": 0.43, "isotope": "87Sr", "quadrupole_coupling_size_MHz": 52.8, "highest_NQR_line_MHz": 8.67}, "Co": {"Vzz_1e21_V_per_m2": -2.66, "asymmetry": 0.0, "Vzz_axis": "along c", "isotope": "59Co", "quadrupole_coupling_size_MHz": 27.1, "highest_NQR_line_MHz": 5.8}, "O1": {"Vzz_1e21_V_per_m2": -0.165, "asymmetry": 0.0, "isotope": "17O", "quadrupole_coupling_size_MHz": 0.102, "highest_NQR_line_MHz": 0.031}, "O2": {"Vzz_1e21_V_per_m2": 2.87, "asymmetry": 0.62, "isotope": "17O", "quadrupole_coupling_size_MHz": 1.77, "highest_NQR_line_MHz": 0.5}}}, "structure": {"cell": {"a": 7.063, "c": 11.398}, "sites": [["Ra", "4a", 0, 0, 0.25], ["Sr", "8h", 0.1782, 0.6782, 0], ["Co", "4b", 0, 0.5, 0.25], ["O", "4c", 0, 0, 0], ["O", "16l", 0.1374, 0.6374, 0.3515]], "relaxed_in": "r²SCAN+U (U = 2.3 eV on Co)", "starting_structure": "a guess, made by putting other elements into another crystal's structure, with its cell estimated from like compounds, by learned potentials and a fit to DFT's volumes"}, "ground_state": {"method": "r²SCAN+U", "program": "dft", "energy_above_hull_meV_per_atom": 0, "magnetic_order": "antiferromagnetic"}, "notes_on_the_results": {"notes": ["By Löwdin's projections, Co's d orbitals hold 6.91 electrons, and dxy + dx²−y² − (dxz + dyz)/2 − dz² is +0.06, with z along the axis of Vzz. These counts move charge from anions to cations, so they compare only between sites with like neighbours, and to about 0.03 electron. A positive imbalance makes Vzz more positive, but uneven p orbitals, which aren't counted, often outweigh it.", "The remaining notes are on the crystal's structure and ground state.", "The electrons with a U may settle in several states, and this is the lowest that a search found in this cell."]}, "run_times": {"this_property": ["r²SCAN+U single point with electric field gradients (36 atoms, 64 k-points, spin-polarised): 74 s on 16 vCPUs (Intel Xeon).", "r²SCAN+U single point (36 atoms, 64 k-points, spin-polarised): 83 s on 16 vCPUs (Intel Xeon).", "Together these used 42 vCPU-minutes."]}}